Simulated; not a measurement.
{"material": "amorphous Si₆₄B₂₂Zr₁₄ oxide", "family": "silicate glasses and oxynitrides", "design": {"base": "Si", "second": "B", "second_percent": 22, "third": "Zr", "third_percent": 14, "fourth": null, "fourth_percent": 0, "nitrogen": 0}, "nominal_atomic_percent": {"B": 7.61, "O": 65.4, "Si": 22.15, "Zr": 4.84}, "method": "One cell of this glass, which learned potentials quenched from the melt and DFT then relaxed. One cell's values scatter about the glass's. Springs kept the hot anions from pairing. So fast a quench leaves more disorder than a real glass has, and the composition may really crystallise or unmix. VASP then calculated the cells in r²SCAN+rVV10 at one k-point, without spin. A cell counts as relaxed if no force is over 0.15 eV/Å. A learned potential proposes how the ions follow a strain or a field, and directions in which it slides are pinned. That can leave one cell's modulus a fifth too high. The moduli are Voigt's averages, an upper bound. Neighbours are counted within 1.32 times the cation's usual distance to its three nearest anions, and their means are over the cations. The mean bond length averages each kind of bond's median. The formation energy is from the elements' crystals and molecules, whose runs had their own cutoff and k-meshes, with no correction. The electrons' responses are plain r²SCAN's. The spectrum is of independent electrons on a finer mesh, with the empty bands raised by HSE06's shift. Tauc's line is fitted where α is 30,000 to 200,000 per cm, and no gap is given where it ends well below the cells' lowest transitions. The index is at 633 nm, from ε∞ in a finite field, with that spectrum's dispersion.", "check_against_measurements": {"summary": "Against measurements on dense films and bulk glasses of oxides and oxynitrides, this method's mean error, and its root-mean-square error in a change, were: density 1% low and 5% (45 cases); Young's modulus 18% low and 21% (29 cases); index 1% high and 3% (34 cases); dielectric constant κ 3% low and 37% (76 cases); Tauc gap 13% low and 23% (31 cases, and 1 with no value). Over amorphous materials of all sorts, they were 1% high and 2% for 50 bond lengths, and 1% high and 13% for 53 coordination numbers. No formation energy or thermal conductivity was compared.", "properties": {"density": {"bar": "met", "least_change_taken_as_resolved": "12%"}, "Young's modulus": {"bar": "missed, with an error in a change of 21% (23% among films), against a bar of 11% and 64% for predicting no change", "least_change_taken_as_resolved": "26%"}, "refractive index": {"bar": "missed, with an error in a change of 4.1% among films, against a bar of 3.5% and 19% for predicting no change", "least_change_taken_as_resolved": "7%"}, "dielectric constant κ": {"bar": "missed, with an error in a change of 37% (45% among films), against a bar of 15% and 90% for predicting no change", "least_change_taken_as_resolved": "45%"}, "Tauc gap": {"bar": "missed, with an error in a change of 23%, against a bar of 9% and 39% for predicting no change", "least_change_taken_as_resolved": "26%"}, "mean bond length": {"bar": "missed, with an error in a change of 2.7% among films, against a bar of 2% and 22% for predicting no change", "least_change_taken_as_resolved": "4%"}, "mean coordination number": {"bar": "missed, with an error in a change of 13% (15% among films), against a bar of 10% and 69% for predicting no change", "least_change_taken_as_resolved": "17%"}}}, "atoms_in_the_cell": {"B": 8, "O": 66, "Si": 22, "Zr": 5}, "density_g_per_cm3": 2.604, "youngs_modulus_gpa": 61.542, "mean_coordination": 4.0, "mean_bond_length_angstrom": 1.652, "formation_energy_ev_per_atom": -2.962, "static_dielectric_constant": 4.892, "refractive_index": 1.563, "tauc_gap_ev": 6.277, "bulk_modulus_gpa": 36.931, "shear_modulus_gpa": 25.175, "electronic_dielectric_constant": 2.408, "hse06_gap_between_levels_at_gamma_ev": 6.11, "failures": [], "structure_from_the_learned_potential": {"cubic_cell_side_angstrom": 11.28, "positions_angstrom": {"B": [[7.279, 8.92, 10.135], [2.398, 4.194, 2.766], [2.187, 3.769, 10.858], [8.91, 6.747, 1.915], [10.28, 7.168, 3.987], [6.418, 6.071, 1.52], [0.159, 9.13, 2.358], [9.769, 2.593, 2.282]], "O": [[4.727, 4.635, 4.81], [7.595, 3.646, 0.402], [6.884, 8.159, 6.712], [2.366, 10.173, 9.879], [3.712, 0.847, 2.003], [2.722, 10.163, 3.686], [0.413, 0.142, 11.184], [11.145, 9.102, 10.105], [3.483, 5.738, 6.83], [2.923, 4.826, 10.388], [5.973, 8.472, 10.19], [7.142, 5.728, 4.926], [5.239, 0.215, 9.38], [3.3, 0.549, 7.063], [3.425, 3.348, 2.536], [5.543, 6.37, 0.522], [7.873, 4.692, 8.328], [1.047, 6.694, 11.026], [9.807, 2.709, 10.414], [2.12, 8.019, 6.414], [10.531, 4.184, 8.425], [5.761, 6.02, 9.189], [9.213, 2.519, 3.513], [7.544, 10.18, 9.679], [9.951, 7.381, 5.318], [9.368, 5.212, 10.51], [1.693, 6.486, 8.589], [7.278, 0.688, 3.94], [9.74, 6.706, 8.539], [7.653, 9.245, 4.203], [8.067, 2.281, 5.881], [8.997, 7.008, 3.24], [1.233, 0.754, 2.463], [4.544, 9.124, 7.569], [2.894, 1.321, 4.5], [7.434, 1.009, 8.109], [5.944, 10.479, 5.752], [1.909, 5.03, 1.815], [9.838, 3.811, 1.602], [1.034, 1.439, 6.331], [9.949, 1.36, 7.46], [10.699, 10.233, 2.117], [0.826, 3.842, 10.668], [10.198, 1.48, 1.629], [11.129, 8.193, 3.336], [2.754, 2.647, 0.122], [1.831, 4.196, 4.037], [11.066, 5.887, 3.691], [3.228, 3.103, 6.417], [5.296, 2.557, 0.836], [10.08, 6.886, 1.167], [1.234, 8.721, 1.618], [8.323, 8.161, 10.53], [5.518, 4.19, 7.261], [5.906, 5.473, 2.619], [5.933, 3.428, 9.686], [3.645, 7.265, 10.238], [0.437, 10.935, 8.399], [2.117, 6.788, 3.816], [0.751, 2.104, 8.835], [7.151, 1.294, 10.709], [1.013, 5.684, 6.101], [7.747, 6.392, 1.335], [8.497, 10.984, 6.029], [4.76, 8.245, 5.091], [6.738, 3.295, 3.829]], "Si": [[6.84, 0.33, 9.448], [2.641, 1.629, 6.06], [6.453, 2.708, 11.031], [0.774, 10.415, 9.932], [8.482, 1.079, 6.893], [11.125, 3.186, 9.572], [0.226, 1.088, 7.685], [5.256, 7.021, 10.353], [2.327, 6.326, 10.078], [7.344, 10.65, 4.907], [9.323, 5.189, 8.809], [2.075, 6.514, 7.031], [6.266, 4.596, 8.619], [7.815, 2.196, 4.278], [0.028, 0.33, 1.471], [2.655, 0.423, 3.177], [4.219, 4.381, 6.321], [1.17, 5.586, 4.512], [5.56, 8.986, 6.33], [9.164, 3.834, 0.125], [3.798, 2.333, 1.338], [6.165, 4.792, 4.072]], "Zr": [[2.893, 8.456, 4.654], [10.142, 7.474, 10.352], [3.745, 10.621, 8.529], [0.83, 6.739, 1.829], [7.99, 7.503, 5.181]]}}, "structure_relaxed_by_dft": {"cubic_cell_side_angstrom": 11.222, "positions_angstrom": {"B": [[7.318, 8.889, 10.133], [2.213, 4.02, 2.732], [2.153, 3.773, 10.743], [8.89, 6.801, 1.941], [10.221, 7.195, 4.065], [6.423, 5.987, 1.512], [0.389, 9.072, 2.494], [9.707, 2.553, 2.222]], "O": [[4.652, 4.699, 4.753], [7.565, 3.653, 0.382], [6.566, 8.114, 6.566], [2.58, 10.027, 10.15], [3.66, 0.833, 1.951], [2.485, 10.262, 3.745], [0.547, 0.213, 11.164], [11.181, 9.133, 10.071], [3.452, 5.847, 6.791], [2.899, 4.845, 10.31], [6.012, 8.446, 10.157], [7.095, 5.762, 4.835], [5.264, 0.119, 9.237], [3.425, 0.737, 7.088], [3.34, 3.314, 2.505], [5.545, 6.349, 0.536], [7.823, 4.758, 8.24], [1.071, 6.709, 11.01], [9.721, 2.695, 10.28], [1.878, 7.971, 6.217], [10.431, 4.173, 8.284], [5.723, 6.022, 9.144], [9.142, 2.542, 3.444], [7.606, 10.14, 9.672], [9.842, 7.396, 5.384], [9.354, 5.214, 10.425], [1.662, 6.565, 8.538], [7.227, 0.692, 3.947], [9.737, 6.739, 8.488], [7.411, 9.181, 4.076], [8.345, 2.103, 5.879], [8.982, 7.17, 3.242], [1.207, 1.01, 2.509], [4.246, 9.093, 7.444], [3.038, 1.435, 4.48], [7.524, 1.007, 8.106], [5.674, 10.431, 5.606], [1.681, 4.81, 1.75], [9.847, 3.763, 1.531], [1.109, 1.357, 6.24], [10.05, 0.723, 7.428], [10.907, 10.157, 2.124], [0.801, 3.849, 10.492], [10.076, 1.397, 1.597], [11.212, 8.197, 3.514], [2.711, 2.639, 0.06], [1.591, 3.972, 3.98], [10.904, 5.858, 3.735], [3.118, 3.245, 6.39], [5.242, 2.602, 0.812], [10.075, 6.902, 1.194], [1.524, 8.558, 1.888], [8.362, 8.133, 10.558], [5.47, 4.235, 7.187], [5.932, 5.258, 2.538], [5.93, 3.419, 9.591], [3.648, 7.279, 10.202], [1.055, 10.868, 8.416], [2.074, 6.493, 3.77], [0.684, 2.077, 8.697], [7.073, 1.28, 10.676], [0.982, 5.528, 6.114], [7.748, 6.362, 1.388], [8.253, 10.71, 6.025], [4.414, 8.241, 4.931], [6.706, 3.243, 4.077]], "Si": [[6.847, 0.31, 9.399], [2.709, 1.712, 6.032], [6.412, 2.717, 10.96], [1.013, 10.345, 10.03], [8.544, 0.833, 6.877], [11.031, 3.173, 9.425], [0.397, 0.919, 7.617], [5.253, 7.023, 10.318], [2.33, 6.358, 10.013], [7.117, 10.56, 4.844], [9.279, 5.224, 8.717], [1.988, 6.527, 6.955], [6.225, 4.617, 8.546], [7.847, 2.151, 4.332], [0.102, 0.39, 1.497], [2.624, 0.549, 3.196], [4.158, 4.479, 6.275], [1.052, 5.396, 4.52], [5.235, 8.944, 6.174], [9.132, 3.825, 0.078], [3.745, 2.325, 1.289], [6.122, 4.748, 4.064]], "Zr": [[2.56, 8.396, 4.407], [10.181, 7.475, 10.306], [3.625, 10.606, 8.51], [0.837, 6.602, 1.877], [7.868, 7.542, 5.161]]}}, "run_times": ["melt and quench on the learned potential PET-MAD-S 1.6 (with VASP's single points, to correct its pressure), 6 runs (101 to 104 atoms): 13,576 to 14,102 s each on 4 vCPUs (AMD EPYC).", "r²SCAN+rVV10 relaxation in VASP, 6 runs (101 to 104 atoms): 269 to 1,560 s each on 16 vCPUs (AMD EPYC, Intel Xeon).", "r²SCAN response to a field in VASP, 4 runs (101 to 104 atoms): 1,047 to 2,501 s each on 16 vCPUs (AMD EPYC, Intel Xeon).", "r²SCAN+rVV10 force constants in VASP, 4 runs (101 to 104 atoms): 451 to 738 s each on 16 vCPUs (AMD EPYC).", "r²SCAN+rVV10 elastic constants in VASP, 6 runs (101 to 104 atoms): 928 to 1,678 s each on 16 vCPUs (AMD EPYC).", "HSE06 levels in VASP, 4 runs (101 to 104 atoms): 135 to 225 s each on 16 vCPUs (AMD EPYC, Intel Xeon).", "r²SCAN optical spectrum in VASP, 4 runs (101 to 104 atoms): 494 to 738 s each on 16 vCPUs (AMD EPYC, Intel Xeon).", "r²SCAN response to a field in VASP (again, by damped steps, as the Born charges had missed their sum rule), 2 runs (104 atoms): 2,447 to 2,686 s each on 16 vCPUs (AMD EPYC)."]}